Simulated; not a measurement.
{"formula": "Zr6TiNb", "space_group": "I4/mmm", "property": "magnetic moments under pressure", "method": {"name": "r²SCAN, from cells of slightly less and more volume with the shape and atoms relaxed, at 0 K", "program": "dft", "known_error": "In our tests of r²SCAN on three strongly magnetic metals, the net moment's fall with pressure was within 12% of the measured one in two of them, but three times too small in YFe₂, and in 29 crystals whose d ln m/d ln V was 1 or more, another meta-GGA found no magnetic order in half, and typically differed by a factor of two in the rest."}, "notes": ["The remaining notes are on the crystal's structure and ground state.", "r²SCAN can give a metal moments that are too large, or that the real one lacks, and can choose the wrong order."], "structure": {"cell": {"a": 4.819, "c": 15.116}, "sites": [["Zr", "4e", 0, 0, 0.251], ["Zr", "8g", 0, 0.5, 0.114], ["Ti", "2a", 0, 0, 0], ["Nb", "2b", 0, 0, 0.5]], "relaxed_in": "r²SCAN", "starting_structure": "a calculated one from the Alexandria database"}, "values": {"log_moment_slope_with_log_volume": 4.11, "hydrostatic_bulk_modulus_GPa": 87.6}, "ground_state": {"method": "r²SCAN", "program": "dft", "energy_above_hull_meV_per_atom": 91, "magnetic_order": "antiferromagnetic"}, "notes_on_the_results": {"notes": ["With 2% less and more volume (steps of 0.02 in ln V), and the shape and atoms relaxed, in the same magnetic order, the pressure changes by +1.82 and −1.69 GPa, which is a bulk modulus of 87.6 GPa. Each 1% of volume changes a by 0.27% and c by 0.46%.", "The integral of the spin density's size, which is 0.59 μB per atom, changes by −8.02% when squeezed and by +8.42% when stretched, so d ln m/d ln V is 4.11."]}, "run_times": {"this_property": ["r²SCAN relaxation in a fixed cell, 5 runs (16 atoms, 256 k-points, spin-polarised): from 19 s (1 step) to 47 s (3 steps) on 16 vCPUs, summing to 3.0 min."]}}